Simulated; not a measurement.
{"formula": "Zn", "space_group": "P6_3/mmc", "property": "sound speeds, the Debye temperature, and rough estimates of the thermal conductivity", "method": {"name": "Christoffel's equation for sound, starting from the crystal as relaxed in LDA", "program": "dft", "run_in": "LDA", "by_quantity": ["Debye temperature, longitudinal speed of sound, transverse speed of sound: LDA, from the elastic constants"], "in_general": "The elastic constants, from strained cells in the ground state's own method, give the speeds and the Debye temperature. Cahill's model gives the conductivity of a glass, and Slack's formula a rough one for the crystal, with no scattering calculated and the anharmonicity guessed from Poisson's ratio. In our test on 51 measured crystals, with r²SCAN's elastic constants, Slack's was typically off by a factor of 2.6, either way. The ground state's own program gives the stresses. Our own scripts fit the elastic constants to them, and apply the published formulas."}, "structure": {"cell": {"a": 2.585, "c": 4.656}, "sites": [["Zn", "2c", "1/3", "2/3", 0.25]], "relaxed_in": "LDA", "starting_structure": "a measured one from the Crystallography Open Database"}, "values": {"longitudinal_sound_speed_of_a_polycrystal_in_km/s": 4.46, "shear_sound_speed_of_a_polycrystal_in_km/s": 2.41, "Debye_mean_of_the_sound_speeds_in_km/s": 2.64, "highest_sound_speed_in_any_direction_in_km/s": 5.11, "lowest_sound_speed_in_any_direction_in_km/s": 1.81, "acoustic_impedance_of_a_polycrystal_in_MRayl": 35.9, "Debye_temperature_from_the_elastic_constants_in_K": 331, "least_lattice_thermal_conductivity_at_300_K_by_Cahill's_model_in_W/(m_K)": 0.84, "lattice_thermal_conductivity_at_300_K_by_Slack's_formula_in_W/(m_K)": null}, "notes_on_the_results": {"notes": ["Sound, from the elastic constants by the DFT code's LDA: in a polycrystal 4.46 km/s lengthwise and 2.41 in shear, from a bulk modulus of 97.5 GPa, a shear modulus of 46.9 GPa and a density of 8.06 g/cm³. Its acoustic impedance is 35.9 MRayl.", "The three waves' speeds in km/s are 5.11, 3.01 and 2.48 along a; 3.33, 2.48 and 2.48 along c. Over all directions they range from 1.81 to 5.11.", "Debye temperature: 331 K, from a mean speed of 2.64 km/s, which is over the single crystal's directions and weights the slowest waves most.", "Cahill's model gives 0.84 W/(m K) at 300 K for the conductivity that its lattice would have as a glass, which is roughly the least that it could have.", "In LDA it is a metal, whose electrons carry and scatter heat, so Slack's estimate is left out."]}, "run_times": {"this_calculation": ["LDA relaxation in a fixed cell for the elastic constants, 2 runs (2 atoms, 17,298 k-points, 1 step): 8 s each on 4 vCPUs (Intel Xeon).", "LDA relaxation in a fixed cell for the elastic constants, 2 runs (2 atoms, 17,298 k-points): 7 s (1 step) and 21 s (3 steps) on 16 vCPUs (AMD EPYC).", "Together these used 8.5 vCPU-minutes."]}}